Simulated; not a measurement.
{"formula": "Zr2CoN", "space_group": "Cmcm", "property": "electric field gradients and quadrupole couplings", "method": {"name": "r²SCAN", "program": "dft", "known_error": "In our tests on 74 crystals, none a known magnet or with a U, 83 quadrupole couplings lay typically 10% from the measured ones, but small ones can be far off, and in four salts with nearly degenerate d orbitals Fe's Mössbauer splittings were mostly 1.6 to 3 times too large."}, "notes": ["The gradients are for atoms at rest. Vzz is the tensor's principal value of largest size. A coupling is the size of eQVzz/h, for the isotope's tabulated quadrupole moment Q (Stone, IAEA, INDC(NDS)-0833, 2021). A site's number counts its element's sites in the structure's order.", "The gradients are those of the magnetic state, whose order, uneven filling of the orbitals or slight distortion can give a site a gradient or an asymmetry that the structure's symmetry forbids. Where it makes a site's atoms differ, the largest is given. An NQR line leaves out the hyperfine field of that order, which would split it.", "The remaining notes are on the crystal's structure and ground state.", "r²SCAN can give a metal moments that are too large, or that the real one lacks, and can choose the wrong order."], "caution": "Some of these results are doubtful; see the notes after them.", "values": {"sites": {"Zr1": {"Vzz_1e21_V_per_m2": 1.93, "asymmetry": 0.84, "isotope": "91Zr", "quadrupole_coupling_size_MHz": 8.23, "highest_NQR_line_MHz": 2.23}, "Zr2": {"Vzz_1e21_V_per_m2": -7.89, "asymmetry": 0.01, "isotope": "91Zr", "quadrupole_coupling_size_MHz": 33.6, "highest_NQR_line_MHz": 10.1}, "Co": {"Vzz_1e21_V_per_m2": -4.0, "asymmetry": 0.58, "Vzz_axis": "along b", "isotope": "59Co", "quadrupole_coupling_size_MHz": 40.6, "highest_NQR_line_MHz": 8.39}, "N": {"Vzz_1e21_V_per_m2": -1.85, "asymmetry": 0.03, "isotope": "14N", "quadrupole_coupling_size_MHz": 0.914, "highest_NQR_line_MHz": 0.694}}}, "structure": {"cell": {"a": 3.381, "b": 20.344, "c": 3.349}, "sites": [["Zr", "4c", 0, 0.0845, 0.25], ["Zr", "4c", 0, 0.3035, 0.25], ["Co", "4c", 0, 0.4605, 0.25], ["N", "4c", 0, 0.1947, 0.25]], "relaxed_in": "r²SCAN", "starting_structure": "a calculated one from the Alexandria database"}, "ground_state": {"method": "r²SCAN", "program": "dft", "energy_above_hull_meV_per_atom": 86, "magnetic_order": "antiferromagnetic"}, "notes_on_the_results": {"notes": ["By Löwdin's projections, Co's d orbitals hold 7.88 electrons, and dxy + dx²−y² − (dxz + dyz)/2 − dz² is +0.08, with z along the axis of Vzz. These counts move charge from anions to cations, so they compare only between sites with like neighbours, and to about 0.03 electron. A positive imbalance makes Vzz more positive, but uneven p orbitals, which aren't counted, often outweigh it.", "At Zr1, Zr2 and N, a coarser mesh of k-points may change the gradient by up to a quarter, or by 0.04 × 10²¹ V/m² where it is small.", "Where the asymmetry is near 1, Vzz's sign and axis say little."]}, "run_times": {"this_property": ["r²SCAN single point with electric field gradients, 2 runs (16 atoms, spin-polarised): 47 s (384 k-points) and 81 s (800 k-points) on 16 vCPUs (AMD EPYC).", "r²SCAN single point (16 atoms, 440 k-points, spin-polarised): 61 s on 16 vCPUs (AMD EPYC).", "Together these used 50 vCPU-minutes."]}}